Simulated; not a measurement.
{"formula": "Al2Mo3O12", "space_group": "Pbcn", "property": "phonon spectrum", "method": {"name": "harmonic phonons by finite displacements in r²SCAN", "program": "The DFT code for the forces and phonopy 4.13 for the interpolation, with our own scripts for the force constants and sums", "known_error": "In our tests of r²SCAN on insulators without moments, the highest optical frequency at Γ, without any longitudinal shift, was typically 1.3% from the measured one (91 crystals) and the entropy at 298 K 1.2% (62), with nine in ten within about 6 and 4%, but one soft polar mode was 30% too low."}, "notes": ["The force constants are from frozen waves at 8 distinct wavevectors, on a superlattice that is at least 18 Å across.", "The LO–TO splitting is from Born charges and ε∞ found by perturbation theory with r²SCAN.", "The optical frequencies at Γ are without the shift of the longitudinal modes.", "The sums over the modes are given whether or not the crystal survives to each temperature, and leave out anharmonicity and thermal expansion.", "An instability between the calculated wavevectors could be missed, as could a weak one to a uniform strain.", "The Debye temperature is that of a Debye spectrum with the same mean frequency, and can lie far from the usual one, which rests on the sound waves.", "The dispersion's lines are in the reciprocal axes of the conventional cell, and run from Γ up to the wave that doubles the primitive cell. A point with * is interpolated, which is least sure for the lowest branches, and can make a real mode imaginary. At ζ = 0 the longitudinal modes have their shift for that direction. Only the lowest and the highest modes are listed, and … stands for the rest.", "Wavevectors q are in the reciprocal axes of the conventional cell.", "The remaining notes are on the crystal's structure and ground state.", "In a wide-gap oxide of Ti, V, Nb, Ta, Mo or W, the gap in r²SCAN is typically 0 to 15% below the measured edge of absorption, by our tests."], "caution": "Some of these results are doubtful; see the notes after them.", "structure": {"cell": {"a": 12.541, "b": 9.048, "c": 9.13}, "sites": [["Al", "8d", 0.1195, 0.2502, 0.0356], ["Mo", "4c", 0, 0.5242, 0.25], ["Mo", "8d", 0.1452, 0.1019, 0.3799], ["O", "8d", 0.0208, 0.1796, 0.4239], ["O", "8d", 0.0628, 0.3652, 0.8825], ["O", "8d", 0.0965, 0.4102, 0.1667], ["O", "8d", 0.1401, 0.0906, 0.9069], ["O", "8d", 0.1722, 0.1365, 0.1935], ["O", "8d", 0.2439, 0.1802, 0.4929]], "relaxed_in": "r²SCAN", "starting_structure": "a calculated one from the Materials Project"}, "values": {"has_imaginary_modes": null, "highest_frequency_cm-1": 1044, "optical_frequencies_at_gamma_cm-1": [14, 58, 67, 68, 75, 80, 80, 82, 84, 87, 88, 93, 94, 95, 96, 103, 106, 112, 114, 114, 116, 122, 127, 127, 131, 137, 140, 142, 143, 144, 149, 149, 154, 158, 159, 160, 163, 163, 164, 173, 176, 178, 180, 182, 189, 192, 195, 201, 210, 212, 213, 215, 216, 222, 222, 225, 231, 235, 240, 242, 244, 247, 247, 248, 253, 267, 272, 274, 278, 279, 280, 285, 285, 285, 289, 292, 292, 294, 294, 296, 300, 302, 307, 308, 308, 308, 310, 313, 317, 320, 321, 322, 324, 329, 329, 330, 335, 341, 343, 345, 346, 346, 351, 354, 355, 356, 357, 362, 364, 364, 364, 368, 370, 372, 373, 376, 380, 387, 388, 389, 394, 394, 394, 395, 396, 397, 400, 406, 409, 427, 431, 436, 436, 439, 439, 441, 443, 443, 444, 444, 447, 454, 459, 460, 467, 470, 471, 474, 478, 483, 494, 509, 512, 830, 830, 832, 834, 835, 838, 841, 844, 846, 846, 861, 880, 883, 886, 888, 890, 892, 895, 895, 896, 898, 899, 899, 900, 904, 909, 910, 913, 914, 977, 978, 986, 987, 993, 1002, 1002, 1004, 1005, 1008, 1009, 1022, 1023, 1027, 1034, 1035, 1038, 1040, 1042], "highest_longitudinal_frequency_at_gamma_cm-1": 1044, "frequencies_at_zone_boundary_cm-1": {"q = (1/2, 1/2, 0)": [16, 16, 32, 32, 68, 68, 74, 74, 80, 80, 82, 82, 83, 83, 92, 92, 100, 100, 103, 103, 116, 116, 117, 117, 125, 125, 132, 132, 134, 134, 148, 148, 153, 153, 156, 156, 161, 161, 165, 165, 168, 168, 169, 169, 179, 179, 188, 188, 193, 193, 197, 197, 214, 214, 218, 218, 220, 220, 221, 221, 232, 232, 235, 235, 247, 247, 262, 262, 267, 267, 274, 274, 280, 280, 281, 281, 285, 285, 290, 290, 292, 292, 294, 294, 302, 302, 312, 312, 314, 314, 319, 319, 325, 325, 330, 330, 333, 333, 336, 336, 342, 342, 343, 343, 350, 350, 356, 356, 358, 358, 363, 363, 372, 372, 375, 375, 378, 378, 380, 380, 383, 383, 384, 384, 385, 385, 389, 389, 394, 394, 398, 398, 435, 435, 442, 442, 447, 447, 448, 448, 450, 450, 454, 454, 462, 462, 462, 462, 471, 471, 473, 473, 500, 500, 502, 502, 828, 828, 834, 834, 847, 847, 852, 852, 866, 866, 870, 870, 874, 874, 878, 878, 891, 891, 895, 895, 898, 898, 900, 900, 905, 905, 910, 910, 987, 987, 993, 993, 996, 996, 998, 998, 1005, 1005, 1008, 1008, 1029, 1029, 1032, 1032, 1035, 1035, 1036, 1036], "q = (0, 1/2, 0)": [27, 27, 51, 51, 62, 62, 62, 62, 76, 76, 80, 80, 86, 86, 95, 95, 100, 100, 105, 105, 110, 110, 112, 112, 128, 128, 128, 128, 130, 130, 145, 145, 146, 146, 154, 154, 168, 168, 169, 169, 174, 174, 175, 175, 180, 180, 189, 189, 195, 195, 198, 198, 206, 206, 212, 212, 217, 217, 226, 226, 234, 234, 243, 243, 243, 243, 254, 254, 264, 264, 278, 278, 280, 280, 281, 281, 286, 286, 288, 288, 294, 294, 298, 298, 306, 306, 312, 312, 313, 313, 316, 316, 323, 323, 328, 328, 333, 333, 336, 336, 338, 338, 339, 339, 355, 355, 358, 358, 360, 360, 363, 363, 368, 368, 372, 372, 379, 379, 383, 383, 384, 384, 386, 386, 389, 389, 390, 390, 392, 392, 395, 395, 427, 427, 438, 438, 446, 446, 446, 446, 451, 451, 458, 458, 458, 458, 469, 469, 475, 475, 478, 478, 489, 489, 514, 514, 828, 828, 837, 837, 840, 840, 855, 855, 857, 857, 863, 863, 878, 878, 881, 881, 892, 892, 896, 896, 900, 900, 901, 901, 911, 911, 912, 912, 982, 982, 986, 986, 999, 999, 1002, 1002, 1005, 1005, 1010, 1010, 1029, 1029, 1029, 1029, 1036, 1036, 1038, 1038], "q = (1/2, 0, 1/2)": [31, 31, 31, 31, 66, 66, 66, 66, 79, 79, 79, 79, 86, 86, 86, 86, 100, 100, 100, 100, 123, 123, 123, 123, 133, 133, 133, 133, 140, 140, 140, 140, 151, 151, 151, 151, 164, 164, 164, 164, 168, 168, 168, 168, 181, 181, 181, 181, 191, 191, 191, 191, 214, 214, 214, 214, 224, 224, 224, 224, 236, 236, 236, 236, 255, 255, 255, 255, 270, 270, 270, 270, 280, 280, 280, 280, 289, 289, 289, 289, 300, 300, 300, 300, 308, 308, 308, 308, 319, 319, 319, 319, 324, 324, 324, 324, 338, 338, 338, 338, 344, 344, 344, 344, 350, 350, 350, 350, 359, 359, 359, 359, 362, 362, 362, 362, 378, 378, 378, 378, 382, 382, 382, 382, 391, 391, 391, 391, 393, 393, 393, 393, 441, 441, 441, 441, 446, 446, 446, 446, 451, 451, 451, 451, 464, 464, 464, 464, 472, 472, 472, 472, 506, 506, 506, 506, 835, 835, 835, 835, 845, 845, 845, 845, 867, 867, 867, 867, 875, 875, 875, 875, 893, 893, 893, 893, 898, 898, 898, 898, 909, 909, 909, 909, 993, 993, 993, 993, 997, 997, 997, 997, 1003, 1003, 1003, 1003, 1029, 1029, 1029, 1029, 1038, 1038, 1038, 1038], "q = (0, 0, 1/2)": [38, 38, 55, 55, 63, 63, 72, 72, 74, 74, 77, 77, 89, 89, 90, 90, 91, 91, 104, 104, 116, 116, 118, 118, 122, 122, 127, 127, 137, 137, 137, 137, 151, 151, 152, 152, 161, 161, 163, 163, 173, 173, 174, 174, 183, 183, 186, 186, 196, 196, 198, 198, 206, 206, 213, 213, 220, 220, 225, 225, 227, 227, 242, 242, 257, 257, 258, 258, 263, 263, 279, 279, 280, 280, 287, 287, 288, 288, 292, 292, 294, 294, 300, 300, 304, 304, 308, 308, 313, 313, 318, 318, 322, 322, 330, 330, 330, 330, 341, 341, 344, 344, 346, 346, 351, 351, 352, 352, 356, 356, 358, 358, 365, 365, 370, 370, 375, 375, 376, 376, 380, 380, 384, 384, 388, 388, 389, 389, 393, 393, 399, 399, 433, 433, 433, 433, 447, 447, 447, 447, 453, 453, 454, 454, 458, 458, 467, 467, 479, 479, 487, 487, 488, 488, 512, 512, 830, 830, 839, 839, 840, 840, 851, 851, 861, 861, 861, 861, 880, 880, 883, 883, 891, 891, 894, 894, 897, 897, 905, 905, 908, 908, 913, 913, 984, 984, 985, 985, 999, 999, 999, 999, 1004, 1004, 1010, 1010, 1028, 1028, 1031, 1031, 1032, 1032, 1042, 1042], "q = (1/2, 0, 0)": [38, 38, 39, 39, 52, 52, 59, 59, 70, 70, 81, 81, 95, 95, 98, 98, 108, 108, 108, 108, 111, 111, 121, 121, 122, 122, 124, 124, 131, 131, 137, 137, 140, 140, 149, 149, 158, 158, 161, 161, 165, 165, 179, 179, 184, 184, 186, 186, 204, 204, 204, 204, 212, 212, 219, 219, 220, 220, 226, 226, 233, 233, 241, 241, 253, 253, 254, 254, 261, 261, 273, 273, 277, 277, 286, 286, 288, 288, 290, 290, 297, 297, 300, 300, 306, 306, 308, 308, 308, 308, 315, 315, 319, 319, 331, 331, 333, 333, 334, 334, 338, 338, 345, 345, 348, 348, 348, 348, 360, 360, 366, 366, 367, 367, 372, 372, 373, 373, 376, 376, 387, 387, 392, 392, 393, 393, 395, 395, 404, 404, 405, 405, 435, 435, 440, 440, 442, 442, 445, 445, 446, 446, 448, 448, 455, 455, 459, 459, 470, 470, 490, 490, 497, 497, 512, 512, 831, 831, 835, 835, 837, 837, 842, 842, 848, 848, 875, 875, 883, 883, 893, 893, 894, 894, 897, 897, 897, 897, 898, 898, 904, 904, 907, 907, 987, 987, 989, 989, 990, 990, 997, 997, 1005, 1005, 1010, 1010, 1025, 1025, 1034, 1034, 1039, 1039, 1040, 1040], "q = (1/2, 1/2, 1/2)": [48, 48, 48, 48, 66, 66, 66, 66, 76, 76, 76, 76, 84, 84, 84, 84, 101, 101, 101, 101, 112, 112, 112, 112, 125, 125, 125, 125, 138, 138, 138, 138, 149, 149, 149, 149, 163, 163, 163, 163, 182, 182, 182, 182, 185, 185, 185, 185, 196, 196, 196, 196, 204, 204, 204, 204, 218, 218, 218, 218, 250, 250, 250, 250, 258, 258, 258, 258, 266, 266, 266, 266, 282, 282, 282, 282, 285, 285, 285, 285, 300, 300, 300, 300, 302, 302, 302, 302, 320, 320, 320, 320, 323, 323, 323, 323, 331, 331, 331, 331, 338, 338, 338, 338, 347, 347, 347, 347, 358, 358, 358, 358, 372, 372, 372, 372, 376, 376, 376, 376, 387, 387, 387, 387, 392, 392, 392, 392, 404, 404, 404, 404, 439, 439, 439, 439, 442, 442, 442, 442, 444, 444, 444, 444, 451, 451, 451, 451, 482, 482, 482, 482, 510, 510, 510, 510, 835, 835, 835, 835, 844, 844, 844, 844, 863, 863, 863, 863, 884, 884, 884, 884, 894, 894, 894, 894, 900, 900, 900, 900, 907, 907, 907, 907, 991, 991, 991, 991, 998, 998, 998, 998, 1002, 1002, 1002, 1002, 1030, 1030, 1030, 1030, 1036, 1036, 1036, 1036], "q = (0, 1/2, 1/2)": [59, 59, 59, 59, 74, 74, 74, 74, 82, 82, 82, 82, 87, 87, 87, 87, 94, 94, 94, 94, 104, 104, 104, 104, 122, 122, 122, 122, 131, 131, 131, 131, 150, 150, 150, 150, 154, 154, 154, 154, 178, 178, 178, 178, 197, 197, 197, 197, 200, 200, 200, 200, 206, 206, 206, 206, 223, 223, 223, 223, 242, 242, 242, 242, 259, 259, 259, 259, 269, 269, 269, 269, 280, 280, 280, 280, 286, 286, 286, 286, 295, 295, 295, 295, 307, 307, 307, 307, 320, 320, 320, 320, 323, 323, 323, 323, 325, 325, 325, 325, 344, 344, 344, 344, 347, 347, 347, 347, 357, 357, 357, 357, 372, 372, 372, 372, 379, 379, 379, 379, 382, 382, 382, 382, 398, 398, 398, 398, 403, 403, 403, 403, 434, 434, 434, 434, 440, 440, 440, 440, 442, 442, 442, 442, 456, 456, 456, 456, 485, 485, 485, 485, 508, 508, 508, 508, 836, 836, 836, 836, 844, 844, 844, 844, 856, 856, 856, 856, 886, 886, 886, 886, 895, 895, 895, 895, 902, 902, 902, 902, 910, 910, 910, 910, 985, 985, 985, 985, 998, 998, 998, 998, 1006, 1006, 1006, 1006, 1030, 1030, 1030, 1030, 1036, 1036, 1036, 1036]}, "dispersion_cm-1": {"(ζ, 0, 0)": {"ζ = 0": [0, 0, 0, 14, 58, 67, 68, 75, 80, 80, 82, 84, 87, 88, 93, 94, 95, "…", 1035, 1038, 1039, 1040, 1042], "ζ = 1/4*": [19, 21, 31, 34, 55, 56, 66, 68, 76, 78, 81, 85, 88, 91, 93, "…", 1035, 1038, 1039, 1039, 1041], "ζ = 1/2": [38, 38, 39, 39, 52, 52, 59, 59, 70, 70, 81, 81, 95, 95, 98, 98, 108, 108, 108, 108, 111, 111, 121, 121, 122, 122, 124, 124, 131, 131, "…", 1010, 1010, 1025, 1025, 1035, 1035, 1039, 1039, 1040, 1040]}, "(0, ζ, 0)": {"ζ = 0": [0, 0, 0, 14, 58, 67, 68, 75, 80, 80, 82, 84, 87, 88, 93, 94, 95, "…", 1034, 1035, 1038, 1040, 1044], "ζ = 1/4*": [28, 34, 46, 49, 54, 59, 61, 62, 71, 71, 72, 80, 86, 87, 92, "…", 1033, 1035, 1037, 1038, 1042], "ζ = 1/2": [27, 27, 51, 51, 62, 62, 62, 62, 76, 76, 80, 80, 86, 86, 95, 95, 100, 100, 105, 105, 110, 110, 112, 112, 128, 128, 129, 129, 130, 130, 145, 145, "…", 1010, 1010, 1029, 1029, 1029, 1029, 1036, 1036, 1038, 1038]}, "(0, 0, ζ)": {"ζ = 0": [0, 0, 0, 14, 58, 67, 68, 75, 80, 81, 82, 84, 87, 88, 93, 94, 95, "…", 1034, 1035, 1038, 1042, 1043], "ζ = 1/4*": [27, 34, 34, 51, 61, 63, 68, 71, 74, 77, 78, 83, 83, 85, 88, "…", 1033, 1034, 1036, 1042, 1042], "ζ = 1/2": [38, 38, 55, 55, 63, 63, 72, 72, 74, 74, 77, 77, 89, 89, 90, 90, 91, 91, 104, 104, 116, 116, 118, 118, 122, 122, 127, 127, 137, 137, 137, 137, "…", 1010, 1010, 1028, 1028, 1031, 1031, 1032, 1032, 1042, 1042]}}, "density_of_states": {"bin_width_cm-1": 100, "percent_of_modes": [9, 16, 16, 23, 11, 1, 0, 0, 11, 6, 6]}, "mean_frequency_cm-1": 429, "mean_frequency_by_element_cm-1": {"Al": 396, "Mo": 313, "O": 464}, "debye_temperature_of_the_mean_frequency_K": 824, "widest_gap_cm-1": 302, "branch_groups": [{"branches": 132, "range_cm-1": [0, 420], "kinetic_energy_percent": {"O": 71, "Mo": 21}}, {"branches": 24, "range_cm-1": [427, 526], "kinetic_energy_percent": {"Al": 59, "O": 35}}, {"branches": 28, "range_cm-1": [828, 914], "kinetic_energy_percent": {"O": 82, "Mo": 18}}, {"branches": 20, "range_cm-1": [977, 1044], "kinetic_energy_percent": {"O": 93}}], "zero_point_energy_meV_per_atom": 79.8, "vibrational_free_energy_meV_per_atom": {"50 K": 80, "100 K": 78, "200 K": 69, "298 K": 53, "600 K": -28, "1000 K": -190}, "vibrational_entropy_J_per_K_mol_atoms": {"50 K": 1.5, "100 K": 4.8, "200 K": 12.2, "298 K": 18.5, "600 K": 32.6, "1000 K": 44.4}, "isochoric_heat_capacity_J_per_K_mol_atoms": {"50 K": 2.8, "100 K": 7.4, "200 K": 14.0, "298 K": 17.6, "600 K": 22.2, "1000 K": 23.8}, "isochoric_specific_heat_at_298_K_J_per_g_K": 0.559, "mean_on_site_force_constant_N_per_m": {"Al": 276, "Mo": 1021, "O": 298}, "rms_displacement_along_one_axis_at_298_K_Å": null, "rms_displacement_along_one_axis_at_0_K_Å": null, "rms_displacement_by_axis_at_298_K_Å": null}, "measured": ["Measured on Al2(MoO4)3 (P21/c): standard entropy 286.6 J/(mol K)."], "ground_state": {"method": "r²SCAN", "program": "dft", "energy_above_hull_meV_per_atom": 0, "magnetic_order": "none"}, "notes_on_the_results": {"notes": ["The mode of 14 cm⁻¹ at Γ is within the calculation's noise of zero, and so might be imaginary.", "The zone's boundary is listed only where a wave doubles the cell. The softest mode there has 66% of its kinetic energy on O and 28% on Mo. O moves furthest.", "A mode at Γ or on the zone's boundary is too soft, beside the calculation's noise, to be sure of its frequency or that it's real, so the displacements are unsettled and may be far off, and the sums at 50 to 200 K are less sure than the rest."]}, "run_times": {"this_property": ["r²SCAN single point, 235 runs: from 26 s (68 atoms, 16 k-points) to 1.7 min (136 atoms, 8 k-points) on 16 vCPUs (AMD EPYC), summing to 4.2 h.", "r²SCAN DFPT permittivity and Born charges with their ground state (68 atoms, 8 k-points, further k-points of its own for the field's response): 70 s on 16 vCPUs (AMD EPYC).", "phonopy, phonon spectrum and thermal properties from given force constants (68 atoms): 15 s on 4 vCPUs (AMD EPYC).", "phonopy, phonon density of states from given force constants (68 atoms): 4 s on 4 vCPUs (AMD EPYC).", "phonopy, phonon dispersion from given force constants (68 atoms): 4 s on 4 vCPUs (AMD EPYC).", "Together these used 67 vCPU-hours."]}}